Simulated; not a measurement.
{"formula": "MnZr2TaO8", "space_group": "C2/m", "property": "lattice thermal conductivity", "of": {"temperature_K": 300}, "method": {"name": "the phonons' Boltzmann equation with three-phonon, four-phonon and isotope scattering but none by spins, and wave-like tunnelling between branches, on forces from r²SCAN+U", "program": "The DFT code, phono3py 4.13 and FourPhonon 1.3, with our own scripts for the force constants", "known_error": "In our test of r²SCAN near 300 K on 44 crystals that are bonded in three dimensions, it lay typically 13% above single crystals' measured values and 50% above polycrystals', and one in ten was off by a factor of 2. None of those was a metal or a magnet, or held hydrogen."}, "notes": ["The crystal is taken as perfectly ordered, and any mixing of its elements on one kind of site, as in a solid solution, would usually lower the conductivity, and greatly if their masses differ widely.", "The conductivity is a mean over directions, for the perfect lattice as it is at 0 K, whether or not that survives to this temperature.", "The force constants were fitted to the forces in 118 randomly displaced supercells, with Born charges found by perturbation theory with PBEsol+U, on the crystal as relaxed in that, with a U of 3.9 eV on Mn.", "The forces are those of the ferromagnetic state that was calculated, at 0 K. Heat that the spins carry is left out, and so is their scattering of phonons. That scattering would lower the lattice's part, above all where the spins are disordered. In our test at 300 K, MnF₂, MnO and MnTe, and NiO and Fe₂O₃ with a U, came out at 0.7 to 1.4 times their measured conductivities, but Cr₂O₃ at 3.4 times.", "The strongest bonds set the cubic forces' share, which says little of a loosely held atom.", "The carriers' medians are weighted by the heat that each mode carries, and that of the free path needn't be the product of the other two. These medians follow whichever modes still carry the heat, so more scattering can raise them.", "Branches are counted from the lowest at each wavevector.", "The phonons' mesh has 686 wavevectors, and a listed mode's share of the heat is that of all its equivalent wavevectors together. The modes nearest Γ also stand for the longer waves that the mesh misses, so their shares, and those of the lowest frequencies, depend on the mesh.", "Tunnelling between branches is in the conductivity, and is left out of the shares of the heat and of the medians.", "The heat capacity and the diffusivity too are the vibrations' alone.", "Wavevectors q are in the reciprocal axes of the conventional cell.", "The values leave out spin–orbit coupling.", "The remaining notes are on the crystal's structure and ground state.", "In our tests on oxides, the gap in r²SCAN with a U missed measured ones by 0.5 eV on average, and was about as often too wide as too narrow.", "r²SCAN+U can choose the wrong magnetic order, or give one to a crystal that really has none."], "caution": "The crystal's structure or ground state is in some doubt; see the notes after the results.", "values": {"conductivity_W_per_m_K": 7.2, "conductivity_by_axis_W_per_m_K": {"a": 6.8, "b": 7.3, "c": 7.5}, "principal_conductivities_W_per_m_K": [6.5, 7.3, 7.8], "isotopically_pure_conductivity_W_per_m_K": 7.3, "conductivity_in_100_nm_grains_W_per_m_K": 5.3, "conductivity_by_axis_within_one_100_nm_grain_W_per_m_K": {"a": 5.1, "b": 5.0, "c": 5.7}, "frequency_below_which_heat_is_carried_in_100_nm_grains_cm-1": {"50%": 99, "90%": 285}, "percent_of_heat_by_the_lowest_three_branches_in_100_nm_grains": 55, "lattice_thermal_diffusivity_mm2_per_s": 2.7, "isochoric_heat_capacity_MJ_per_m3_K": 2.65, "heat_carriers": {"median_free_path_nm": 16, "median_speed_km_per_s": 3.2, "median_lifetime_ps": 5.1, "percent_of_heat_capacity_that_carries_half_the_heat": 1.4}, "frequency_below_which_heat_is_carried_cm-1": {"50%": 75, "90%": 244}, "percent_of_heat_by_frequency_cm-1": {"0 to 50": 25, "50 to 100": 38, "100 to 150": 15, "150 to 200": 8, "200 to 250": 5, "250 to 300": 3, "300 to 350": 2, "over 350": 4}, "percent_of_heat_by_branch": {"1": 26, "2": 23, "3": 18, "4": 4, "5": 4, "6": 3, "7 to 36": 22}, "modes_that_carry_the_most_heat": [{"branch": 1, "at": "q = (1/7, 0, 0)", "equivalent_wavevectors": 2, "frequency_cm-1": 17, "speed_km_per_s": 2.4, "lifetime_ps": 270, "percent_of_heat": 3.5}, {"branch": 2, "at": "q = (0, 1/7, 0)", "equivalent_wavevectors": 2, "frequency_cm-1": 31, "speed_km_per_s": 4.1, "lifetime_ps": 83, "percent_of_heat": 3.2}, {"branch": 1, "at": "q = (0, 1/7, 0)", "equivalent_wavevectors": 2, "frequency_cm-1": 18, "speed_km_per_s": 2.4, "lifetime_ps": 230, "percent_of_heat": 3.1}, {"branch": 2, "at": "q = (0, 0, 1/7)", "equivalent_wavevectors": 2, "frequency_cm-1": 30, "speed_km_per_s": 3.8, "lifetime_ps": 82, "percent_of_heat": 2.9}, {"branch": 3, "at": "q = (1/7, 1/7, 0)", "equivalent_wavevectors": 4, "frequency_cm-1": 64, "speed_km_per_s": 6.2, "lifetime_ps": 14, "percent_of_heat": 2.0}, {"branch": 3, "at": "q = (0, 1/7, 0)", "equivalent_wavevectors": 2, "frequency_cm-1": 58, "speed_km_per_s": 7.8, "lifetime_ps": 14, "percent_of_heat": 2.0}, {"branch": 1, "at": "q = (1/7, 0, −1/7)", "equivalent_wavevectors": 2, "frequency_cm-1": 34, "speed_km_per_s": 3.4, "lifetime_ps": 75, "percent_of_heat": 1.7}, {"branch": 3, "at": "q = (0, 0, 1/7)", "equivalent_wavevectors": 2, "frequency_cm-1": 58, "speed_km_per_s": 7.4, "lifetime_ps": 13, "percent_of_heat": 1.7}], "heat_capacity_weighted_anharmonic_linewidth_percent_of_frequency": 2.8, "cubic_forces_at_classical_thermal_displacements_percent_of_harmonic": 15, "four_phonon_percent_of_heat_carrying_phonons_scattering": 10, "tunnelling_percent_of_conductivity": 7}, "structure": {"cell": {"a": 6.813, "b": 6.64, "c": 6.401, "beta": 92.61}, "sites": [["Mn", "2a", 0, 0, 0], ["Zr", "4i", 0.4939, 0, 0.2451], ["Ta", "2c", 0, 0, 0.5], ["O", "4g", 0, 0.2953, 0], ["O", "4h", 0, 0.2986, 0.5], ["O", "4i", 0.1769, 0, 0.252], ["O", "4i", 0.205, 0, 0.7226]], "relaxed_in": "r²SCAN+U (U = 1.7 eV on Mn)", "starting_structure": "a calculated one from the Alexandria database"}, "ground_state": {"method": "r²SCAN+U", "program": "dft", "energy_above_hull_meV_per_atom": 56, "magnetic_order": "ferromagnetic", "kind_of_order_is_decided_in_this_method": false}, "notes_on_the_results": {"notes": ["The direction of the lowest principal value lies 25° from a.", "The conductivity would be 10% higher without four-phonon scattering, and 1% lower in the relaxation-time approximation.", "Our own correction for the longest sound waves, which phono3py's mesh samples poorly, gives 12% of the conductivity.", "The grains' walls are taken to scatter every phonon. The conductivity in grains includes 0.54 W/(m K) of tunnelling, which was calculated again with the walls' scattering added to the modes' widths. The values by axis within one grain include tunnelling.", "Tunnelling isn't calculated again for the mean values without four-phonon scattering and with one isotope of each element, but is held at 0.54 W/(m K).", "By the fitted force constants, the lowest optical mode at Γ is 91 cm⁻¹, moving the atoms mostly along b, with 85% of its kinetic energy on Zr and 15% on O; and the lowest mode of the waves that double the cell, at the zone-boundary point q = (1, 0, 0), is 42 cm⁻¹, moving the atoms mostly along b, with 70% of its kinetic energy on Zr and 30% on O. A mode can be low because its atoms are heavy, so these shares needn't show which atom is held most loosely.", "A separate calculation of its harmonic spectrum, by frozen waves, found no imaginary mode at its own wavevectors.", "The remaining notes are on the crystal's structure and ground state.", "The magnetic order is undecided, since the lowest states are too close to rank with confidence."]}, "run_times": {"this_property": ["Drawing of randomly displaced supercells: 2 s on 4 vCPUs (Intel Xeon).", "r²SCAN+U single point, 122 runs (spin-polarised): from 12 s (36 atoms, 12 k-points) to 59 s (60 atoms, 3×3×3 k-mesh) on 16 vCPUs, summing to 53 min.", "PBEsol+U single point, 5 runs (12 atoms, spin-polarised): from 7 s (32 k-points, light settings) to 29 s (256 k-points) on 4 vCPUs (AMD EPYC), summing to 66 s.", "PBEsol+U search for the lowest filling of the orbitals, 2 runs (12 atoms, 18 k-points, spin-polarised, light settings): 4 to 5 s each on 4 vCPUs (AMD EPYC).", "PBEsol+U relaxation (12 atoms, 64 k-points, spin-polarised, 7 steps): 25 s on 4 vCPUs (AMD EPYC).", "PBEsol+U single point with band energies, 3 runs (12 atoms, 256 k-points, spin-polarised): from 11 s (bands at 61 k-points) to 17 s (bands at 150 k-points) on 16 vCPUs, summing to 41 s.", "PBEsol+U DFPT permittivity and Born charges with their ground state (12 atoms, 150 k-points, further k-points of its own for the field's response, spin-polarised): 43 s on 16 vCPUs (AMD EPYC).", "phono3py and FourPhonon, phonon Boltzmann transport with three-phonon scattering and randomly sampled four-phonon processes, after a fit of force constants to given forces (12 atoms, 686 three-phonon q-points): 6.5 min on 16 vCPUs (AMD EPYC).", "Together these used 16 vCPU-hours."]}}